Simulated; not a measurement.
{"material": "amorphous SiO₂/largely crystalline HfO₂ with an oxide layer of 50% Nb and 50% Ta", "family": "dipole layers between amorphous silica and largely crystalline hafnia", "design": {"dopant": "Nb", "codopant": "Ta", "share": 50}, "added_cations_1e14_per_cm2": {"Nb": 3.63, "Ta": 3.63}, "method": "Learned potentials made this structure. NEP89 quenched the two films, and PET-MAD relaxed them, and then, with every mass set to 25 u, melted the middle of the stack at 5000 K, held it at 3200 K for 4.5 ps, cooled it to 1400 K in 9 ps and then to 100 K, and relaxed it. r²SCAN at 500 eV (PAW, Γ point, dipole correction) then relaxed it for up to 12 steps, towards 0.12 eV/Å. Atoms tagged 0 stayed where the potentials put them, and those tagged 2 moved as one body. The undoped stacks' and crystalline oxides' values were calculated beforehand in the DFT code, with the same PAW files. A threshold shift is the vacuum step of a blank, which is the same stack with a layer of HfO₂, less this stack's.", "check_against_measurements": "This method missed its check: for six elements, differences between mean shifts were 0.32 V off, where 0.25 was allowed and predicting no change gives 0.44. That supports a large change's direction, and not its size. The other quantities are unchecked. No measured shift was compared for Nb.", "limits": "There is no silicon channel, gate metal or fixed charge, and the layer was put at the interface by hand. The potentials have no explicit long-range electrostatics. PET-MAD's energies favour large dipoles more than r²SCAN's do, so it probably exaggerates differences between layers. The slab's free faces can set its gap. The melt's height is fixed by an assumed volume for each oxide, which the added thickness mostly repeats.", "note": "This is one small glass. Its step scatters from glass to glass by 0.6 to 1.2 V, depending on the layer, so only the mean of many is a prediction. A state's shares are as the DFT code divides it among the atoms, and another division would give other shares.", "zero_of_the_shifts": "The blank only adds HfO₂ to HfO₂, which should shift nothing, yet its vacuum step lies 0.26 ± 0.05 V from that of the stack with no layer, for an unknown cause. So the zero of these shifts is unsure by about that much, and those from the blank were mostly more negative than the measured ones. This layer's mean shift is negative from the blank and positive from the stack with no layer, so the calculation doesn't show which way it moves a threshold.", "threshold_shift_of_all_cells_V": {"mean": -0.201, "standard_error": 0.067, "cells": 128, "mean_from_the_stack_with_no_layer": 0.063}, "r2SCAN": {"vacuum_step_hafnia_less_silica_eV": -0.44, "slab_gap_eV": 3.644, "highest_filled_state_shares": {"Si": 0.0, "O": 0.95, "Hf": 0.04, "Ta": 0.0, "Nb": 0.0}, "lowest_empty_state_shares": {"Si": 0.0, "O": 0.35, "Hf": 0.06, "Ta": 0.06, "Nb": 0.54}, "threshold_shift_V": -1.339, "largest_force_left_eV_per_angstrom": 0.343, "dopants": {"Nb": {"effective_coordination_number": 4.9, "oxygen_bond_angstrom": 1.931, "share_of_its_oxygens_on_Si": 0.05, "share_of_its_oxygens_on_Hf": 0.74}, "Ta": {"effective_coordination_number": 4.48, "oxygen_bond_angstrom": 1.906, "share_of_its_oxygens_on_Si": 0.2, "share_of_its_oxygens_on_Hf": 0.4}}, "Si_O_Si_bridges": 46, "oxygens_on_one_Si": 4, "O_O_bonds": 0}, "structure_from_the_learned_potentials": {"cell_angstrom": [10.5, 10.5, 30.0], "elements": "Si O O Si O O O O O O O O O O Si O O O O Si O Si O Si O O O Si O O Si O Si Si O O O O O Si O O Si Si Si Si Si O O O O O O Si Si O O O Si Si Si Si O O O O O O Si Si O O O O O Hf O O Hf Hf O O O Hf Hf O Hf O Hf O O Hf O O O O O O O O O O Hf Hf O Hf O Hf Hf Hf O O Hf O O O O O O O O Hf O O O O O O Hf O O Hf O Hf Hf O Hf O Hf Hf Hf O O O O O Ta O O O O O O O O O Ta Ta O O Nb O O O Nb O Ta O O Nb Nb O", "tags": "0110000011001011011111110101001001100110111010111110011011000011000001101222211212122212221112222212212111211111211122111211212112221111222121221111111111111111111111111111", "positions_angstrom": [[5.218, 5.362, 8.061], [1.468, 6.462, 11.665], [8.138, 3.874, 9.384], [4.324, 3.213, 6.172], [1.137, 1.319, 5.988], [6.629, 0.207, 6.191], [0.399, 10.289, 8.142], [4.559, 6.758, 7.502], [2.452, 4.66, 9.858], [2.647, 1.938, 13.366], [2.836, 3.386, 5.531], [2.194, 7.564, 6.718], [0.877, 8.193, 9.964], [7.838, 1.337, 8.308], [1.647, 3.304, 9.41], [9.715, 6.042, 10.144], [4.456, 1.588, 6.301], [9.09, 9.306, 9.887], [5.866, 6.914, 11.699], [9.295, 1.512, 12.055], [5.384, 5.332, 9.665], [4.765, 9.45, 9.333], [5.674, 1.714, 12.893], [6.634, 2.689, 12.026], [0.028, 6.51, 5.57], [9.22, 10.437, 12.4], [10.154, 7.907, 7.723], [0.186, 7.089, 10.946], [5.563, 3.87, 5.296], [4.366, 4.037, 7.595], [1.663, 2.475, 12.184], [4.326, 9.26, 6.35], [7.028, 4.199, 5.998], [9.479, 4.768, 9.155], [9.728, 7.881, 11.994], [3.38, 8.829, 8.714], [7.637, 2.713, 6.206], [6.01, 8.333, 9.383], [2.041, 3.851, 15.193], [1.472, 2.885, 6.267], [3.886, 5.375, 11.906], [7.267, 9.003, 11.762], [5.998, 8.37, 11.03], [0.607, 7.782, 6.4], [2.384, 5.17, 11.415], [0.201, 0.11, 6.521], [8.842, 9.157, 11.504], [6.221, 4.255, 12.0], [0.215, 1.96, 12.608], [8.118, 2.456, 12.663], [4.749, 9.495, 10.99], [1.792, 2.91, 7.858], [9.182, 0.542, 6.21], [5.369, 5.435, 11.278], [7.955, 2.262, 9.6], [9.522, 5.233, 7.62], [6.609, 2.127, 10.503], [1.996, 2.183, 10.587], [10.381, 8.952, 8.956], [7.81, 1.194, 6.706], [5.103, 0.162, 6.743], [3.623, 8.076, 7.289], [0.104, 3.699, 9.556], [9.188, 1.645, 10.448], [5.194, 0.178, 8.35], [0.514, 9.245, 5.686], [6.644, 5.122, 7.293], [0.252, 3.848, 5.794], [9.777, 5.136, 6.032], [2.716, 2.418, 14.938], [1.657, 4.072, 12.324], [8.309, 4.967, 5.31], [9.107, 7.492, 19.086], [5.429, 8.537, 22.879], [5.43, 5.818, 22.694], [1.933, 7.073, 24.276], [1.932, 5.819, 22.694], [7.532, 9.21, 17.018], [5.44, 0.841, 20.571], [5.427, 1.817, 24.268], [3.664, 9.012, 17.214], [3.678, 0.524, 24.632], [2.02, 2.452, 19.113], [7.178, 9.655, 23.165], [0.18, 4.41, 23.182], [1.927, 3.292, 22.886], [8.44, 0.706, 16.987], [7.176, 2.964, 24.702], [8.926, 1.817, 24.27], [8.929, 3.296, 22.889], [3.198, 6.457, 16.164], [7.184, 8.565, 19.075], [5.458, 4.749, 19.265], [7.178, 8.219, 24.698], [1.923, 0.569, 22.681], [8.933, 5.823, 22.701], [8.926, 0.57, 22.682], [1.931, 8.539, 22.878], [7.257, 4.67, 21.004], [0.177, 2.964, 24.704], [5.428, 0.566, 22.68], [3.571, 4.721, 21.013], [3.679, 4.407, 23.175], [1.898, 0.996, 20.613], [1.843, 5.068, 18.911], [5.452, 6.203, 20.626], [3.681, 8.221, 24.697], [0.191, 8.655, 19.476], [8.962, 6.055, 20.554], [1.979, 6.212, 20.636], [7.258, 9.913, 20.952], [3.699, 1.978, 20.856], [5.43, 7.071, 24.277], [5.642, 7.589, 15.336], [7.207, 6.801, 17.692], [3.601, 9.988, 20.973], [7.176, 0.523, 24.637], [3.682, 5.776, 24.649], [5.398, 2.3, 19.065], [5.507, 10.013, 19.094], [2.003, 8.564, 14.832], [3.68, 9.656, 23.161], [7.236, 7.195, 20.718], [8.889, 4.478, 19.036], [7.18, 5.776, 24.655], [3.729, 7.278, 20.926], [8.93, 8.542, 22.887], [0.184, 9.984, 21.025], [3.758, 3.502, 19.363], [5.43, 3.291, 22.883], [0.187, 5.776, 24.658], [1.926, 1.817, 24.269], [9.028, 8.061, 15.055], [0.323, 3.562, 19.23], [3.768, 8.749, 19.354], [7.143, 2.062, 20.895], [0.181, 9.657, 23.163], [0.174, 0.522, 24.638], [8.932, 7.074, 24.283], [8.798, 0.814, 20.503], [7.179, 4.41, 23.18], [0.224, 4.685, 20.962], [3.677, 2.965, 24.698], [0.184, 8.22, 24.697], [9.043, 10.043, 18.9], [2.121, 1.261, 15.924], [0.311, 8.169, 15.651], [10.405, 1.659, 17.841], [1.989, 7.718, 19.223], [3.455, 3.971, 17.376], [8.208, 5.602, 15.582], [0.19, 7.204, 20.96], [4.468, 9.866, 14.598], [0.62, 8.848, 17.372], [4.31, 2.315, 15.304], [0.205, 4.211, 17.216], [3.792, 8.199, 15.63], [5.376, 0.963, 14.596], [8.786, 2.589, 15.962], [10.085, 10.459, 15.956], [1.015, 0.43, 17.178], [5.339, 7.554, 19.072], [6.851, 0.84, 15.627], [10.496, 2.0, 20.572], [8.692, 4.222, 16.739], [7.024, 3.872, 17.474], [2.053, 4.995, 16.763], [8.052, 1.825, 18.684], [0.634, 6.445, 16.07], [6.989, 3.454, 19.384], [7.404, 7.445, 16.049], [1.826, 10.332, 18.92]]}, "structure_after_r2SCAN": {"cell_angstrom": [10.5, 10.5, 30.0], "elements": "Si O O Si O O O O O O O O O O Si O O O O Si O Si O Si O O O Si O O Si O Si Si O O O O O Si O O Si Si Si Si Si O O O O O O Si Si O O O Si Si Si Si O O O O O O Si Si O O O O O Hf O O Hf Hf O O O Hf Hf O Hf O Hf O O Hf O O O O O O O O O O Hf Hf O Hf O Hf Hf Hf O O Hf O O O O O O O O Hf O O O O O O Hf O O Hf O Hf Hf O Hf O Hf Hf Hf O O O O O Ta O O O O O O O O O Ta Ta O O Nb O O O Nb O Ta O O Nb Nb O", "tags": "0110000011001011011111110101001001100110111010111110011011000011000001101222211212122212221112222212212111211111211122111211212112221111222121221111111111111111111111111111", "positions_angstrom": [[5.218, 5.362, 8.061], [1.243, 6.216, 11.634], [8.086, 3.894, 9.346], [4.324, 3.213, 6.172], [1.137, 1.319, 5.988], [6.629, 0.207, 6.191], [0.399, 10.289, 8.142], [4.559, 6.758, 7.502], [2.517, 4.578, 9.858], [2.336, 1.566, 13.276], [2.836, 3.386, 5.531], [2.194, 7.564, 6.718], [0.848, 8.133, 9.964], [7.838, 1.337, 8.308], [1.601, 3.295, 9.407], [9.527, 6.118, 10.12], [4.456, 1.588, 6.301], [9.128, 9.369, 9.9], [6.109, 6.922, 11.626], [9.192, 1.651, 12.068], [5.402, 5.35, 9.648], [4.783, 9.436, 9.326], [5.387, 1.664, 12.745], [6.406, 2.65, 11.982], [0.028, 6.51, 5.57], [9.339, 10.562, 12.393], [10.154, 7.907, 7.723], [0.084, 7.064, 10.941], [5.563, 3.87, 5.296], [4.366, 4.037, 7.595], [1.585, 2.448, 12.144], [4.326, 9.26, 6.35], [7.028, 4.199, 5.998], [9.413, 4.808, 9.16], [9.729, 7.952, 12.01], [3.38, 8.829, 8.714], [7.637, 2.713, 6.206], [6.078, 8.374, 9.344], [1.613, 3.49, 15.01], [1.472, 2.885, 6.267], [3.858, 5.821, 11.751], [7.31, 9.159, 11.735], [6.105, 8.406, 10.996], [0.607, 7.782, 6.4], [2.44, 5.164, 11.386], [0.201, 0.11, 6.521], [8.902, 9.273, 11.526], [5.978, 4.227, 11.996], [0.019, 2.401, 12.531], [7.882, 2.416, 12.642], [4.785, 9.448, 10.98], [1.792, 2.91, 7.858], [9.182, 0.542, 6.21], [5.367, 5.529, 11.252], [7.865, 2.295, 9.585], [9.522, 5.233, 7.62], [6.482, 2.178, 10.424], [1.827, 2.116, 10.542], [10.381, 8.952, 8.956], [7.81, 1.194, 6.706], [5.103, 0.162, 6.743], [3.623, 8.076, 7.289], [0.095, 3.813, 9.584], [9.081, 1.712, 10.46], [5.194, 0.178, 8.35], [0.514, 9.245, 5.686], [6.644, 5.122, 7.293], [0.252, 3.848, 5.794], [9.777, 5.136, 6.032], [2.356, 2.078, 14.856], [2.144, 3.942, 12.365], [8.309, 4.967, 5.31], [8.632, 7.178, 18.837], [4.957, 8.251, 22.618], [4.958, 5.532, 22.434], [1.461, 6.786, 24.016], [1.46, 5.532, 22.434], [7.065, 8.876, 16.781], [4.972, 0.53, 20.308], [4.955, 1.531, 24.007], [3.182, 8.7, 16.949], [3.206, 0.238, 24.372], [1.55, 2.169, 18.877], [6.706, 9.368, 22.904], [-0.292, 4.123, 22.922], [1.455, 3.006, 22.625], [7.987, 0.38, 16.75], [6.704, 2.678, 24.442], [8.454, 1.531, 24.01], [8.457, 3.009, 22.629], [2.707, 6.167, 15.871], [6.702, 8.247, 18.82], [5.007, 4.433, 19.011], [6.706, 7.932, 24.438], [1.451, 0.282, 22.421], [8.461, 5.537, 22.44], [8.454, 0.284, 22.421], [1.459, 8.253, 22.618], [6.802, 4.366, 20.744], [-0.295, 2.677, 24.443], [4.956, 0.28, 22.42], [3.094, 4.429, 20.736], [3.207, 4.121, 22.914], [1.427, 0.707, 20.363], [1.31, 4.802, 18.629], [4.975, 5.897, 20.365], [3.209, 7.934, 24.437], [-0.288, 8.344, 19.236], [8.491, 5.753, 20.3], [1.5, 5.914, 20.376], [6.787, 9.612, 20.68], [3.236, 1.676, 20.601], [4.958, 6.784, 24.017], [5.166, 7.271, 15.068], [6.742, 6.456, 17.423], [3.132, 9.691, 20.708], [6.704, 0.236, 24.377], [3.21, 5.489, 24.389], [4.94, 1.979, 18.806], [5.032, 9.702, 18.829], [1.522, 8.279, 14.566], [3.208, 9.369, 22.9], [6.758, 6.887, 20.455], [8.412, 4.164, 18.76], [6.708, 5.489, 24.394], [3.258, 6.981, 20.664], [8.458, 8.255, 22.626], [-0.288, 9.692, 20.771], [3.318, 3.184, 19.112], [4.958, 3.005, 22.623], [-0.285, 5.49, 24.397], [1.454, 1.531, 24.009], [8.547, 7.742, 14.788], [-0.151, 3.26, 18.97], [3.302, 8.436, 19.098], [6.68, 1.763, 20.646], [-0.291, 9.371, 22.902], [-0.298, 0.236, 24.378], [8.46, 6.788, 24.022], [8.335, 0.507, 20.251], [6.707, 4.123, 22.919], [-0.247, 4.387, 20.699], [3.205, 2.678, 24.438], [-0.288, 7.934, 24.436], [8.602, 9.735, 18.639], [1.723, 0.903, 15.769], [-0.169, 7.886, 15.389], [9.951, 1.33, 17.6], [1.514, 7.42, 18.979], [2.997, 3.715, 17.158], [7.725, 5.275, 15.308], [-0.288, 6.908, 20.716], [4.041, 9.596, 14.327], [0.144, 8.52, 17.135], [3.944, 1.985, 15.226], [-0.267, 3.892, 16.942], [3.322, 7.914, 15.356], [4.964, 0.695, 14.344], [8.331, 2.265, 15.728], [9.624, 10.119, 15.702], [0.545, 0.082, 16.956], [4.868, 7.234, 18.804], [6.419, 0.502, 15.372], [10.017, 1.702, 20.309], [8.218, 3.912, 16.479], [6.556, 3.539, 17.217], [1.576, 4.712, 16.529], [7.587, 1.494, 18.436], [0.153, 6.165, 15.842], [6.53, 3.142, 19.134], [6.927, 7.119, 15.79], [1.35, 10.02, 18.685]]}, "run_times": ["melt and quench of 2 cells with the learned potential PET-MAD, 64 runs (172 atoms): 2,566 to 5,999 s each on 4 vCPUs (AMD EPYC, Intel Xeon).", "r²SCAN relaxation, 128 runs (172 atoms): 135 to 1,030 s each on 16 vCPUs (AMD EPYC, Intel Xeon).", "HSE06 single point, 4 runs (172 atoms): 442 to 1,088 s each on 16 vCPUs (AMD EPYC, Intel Xeon)."]}